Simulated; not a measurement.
{"defect": "In in place of Hf", "place": "1.3 Å into the amorphous HfO₂ from interface 1, amorphous In₂O₃ under amorphous HfO₂", "stack": "amorphous HfO₂ on amorphous In₂O₃", "series": ["In on the Hf site of amorphous HfO₂ in a stack of amorphous HfO₂ on amorphous In₂O₃, by its depth at interface 1, amorphous In₂O₃ under amorphous HfO₂"], "model": "The clean cell has 250 atoms and is 11.0 × 11.0 Å in the plane. It repeats 14 Å of amorphous In₂O₃ and 12 Å of amorphous HfO₂, with no vacuum. The periodic stack has 14 Å of amorphous In₂O₃ and 12 Å of amorphous HfO₂, with two abrupt interfaces and no hydrogen. Both glasses were melted and quenched together, with walls to keep their cations from mixing, on the learned potential NEP89, and then annealed on the learned potential PET-MAD, while a restraint kept the layers from polarising along the normal. This one was chosen from 8 that r²SCAN relaxed, by their energies, gaps, built-in fields and odd coordinations. r²SCAN aged it by keeping whichever of 420 local disturbances lowered it without ordering the glass further, and relaxed its atoms and its period at a fixed area. It is one model of many possible local structures.", "method": "Plane-wave PAW DFT in our DFT code, with waves that fade out about a cutoff of 510 eV and end at 561, the one k-point (¼, ¼, ¼) and 0.01 eV of Gaussian smearing. The meta-GGA r²SCAN and the screened hybrid HSE06 each relaxed all the atoms, at a fixed lattice. The learned potential PET-MAD, which knows no charge, relaxed 42 starts near this site and proposed 13 forms. Rough neutral single points, and then the relaxed states' orbitals, suggested which charges could be stable with the Fermi level between about -0.3 and 3.6 eV on HSE06's scale below. No charge past ±4 was tried, nor past ±2 in a cell that differs from the clean one only by an O atom or an added H. r²SCAN relaxed the likeliest forms, and some that were built by rule, with the charge +1, 0 or −1. In each charge that it held, it also relaxed any new form among the lowest two that another learned potential found from those forms and 32 or more distortions. That search had two rounds, whose starts and forms are counted together, repeats included. The second had more and other distortions, and handed up to twice as many forms to r²SCAN. HSE06 relaxed the lowest of them and further starts, with the charge +1, 0 or −1. Each charge's lowest state was then solved again, in every functional, with a free spin and a search for lower electronic states. A charge counts only if it stays at the defect. Its periodic images are removed by this study's own solution of Komsa and Pasquarello's model, with a Gaussian charge and a fitted dipole between layers of calculated permittivity, lined up at the far atoms. As a check, HSE06 relaxed each state again in a cell of twice the area, without that search. A layer's band edges are calculated apart, in the same functional on a k-mesh, and lined up by the potential at its inner atoms. They are the bulk material's, and lack a thin layer's confinement, though a monolayer's are those of the lone sheet. A crystal's have r²SCAN's shift from spin–orbit coupling, which nothing else has, and a glass's lie in the tails of its bands. No energy has vibrations or temperature.", "known_errors": "Against 10 measured levels of dangling bonds at Si and SiC under SiO₂, HSE06 was 0.58 eV off on average (28% of the gap). That failed our check, as it did no better between like cases than predicting no change. On Si its +1/0 levels were on average 0.31 eV too low (28%), and its 0/−1 levels 0.13 eV too high (12%). On SiC those of a C adatom over a second-layer C, which may not be the measured centre, were 2.01 eV too high (62%). Against 46 measured levels of main-group defects in bulk crystals, placed in the middle of such stacks' channels, HSE06 gave a value for 43, and was 0.13 eV off on average (7% of the gap). That missed our marks, but beat predicting no change between like cases. Against 24 measured levels of transition metals placed likewise, HSE06 was 0.18 eV off on average (13% of the gap). That passed our check. Against 9 measured levels in insulators, which are less surely assigned, HSE06 gave a value for 7, and was 0.54 eV off on average (8% of the insulator's calculated gap), mostly too low. That missed our marks, but beat predicting no change between like cases. Against 36 measured valence offsets at insulators, HSE06 was 0.73 eV off on average (36% of their size), mostly too low. That missed our marks, but beat predicting no change between like cases. HSE06's isotropic hyperfine couplings were a median of 22% from 9 measured ones. That missed our marks, but beat predicting no change between like cases. A 4×4 k-mesh moved r²SCAN's formation energies of seven defects by up to 0.03 eV (about 1%) in a stack on Si that is 12 Å wide, and a Si vacancy's by 0.18 eV (about 5%) in one of 11 Å. The search for forms had one round unless the method says two, and it can miss a lower one, above all in a glass. After one round, a harder search put some charge over 0.1 eV lower in r²SCAN in 18 of 70 random defects, by 0.55 eV on average (19% of those formation energies) and up to 1.3. After two, a third round did so in 8 of 50 others, by 0.47 eV on average (23% of those formation energies) and up to 1.0. A state with fewer than two unpaired electrons had our DFT code's light search for lower electronic states, and its standard one lowered none of 180 such states. In 139 defects, VASP's r²SCAN levels on the same structures differed by 0.02 eV on average (0.8% of the first layer's HSE06 gap).", "notes": ["In HSE06's charge +1 the stack's own anions have bonded to each other (O126–O225), which takes two holes. A level that makes such a bond may be the stack's own, and the search reaches it beside only some defects.", "A cell of twice the area moves HSE06's energy of charge 0 by -0.20 eV and −1 by -0.19 eV, so the values aren't converged to better than that.", "In a cell of twice the area, charge 0 relaxed to other bonds, which is part of its change there.", "In HSE06's charge +1 the atoms that have moved or rebonded reach nearly or right across the cell, so that form may need its own periodic images. ", "The defect may have further levels in its own layer's wider gap, since a charge whose orbital lies in the bands of amorphous In₂O₃ can't be kept on it here.", "At a level outside the gap of amorphous In₂O₃, one of the two charges would in time give its carrier to those bands. It stays at the defect here, since this thin cell's gap is wider or its own atoms hold it."], "conventions": "Edges, levels and orbitals count from each functional's own valence edge of amorphous In₂O₃, where that layer comes nearest to the defect. A formation energy has the Fermi level there, and exchanges atoms with tetragonal In and hcp Hf. A solid element has its r²SCAN structure, a dense k-mesh, and no spin unless it's Cr, Mn, Fe, Co or Ni. A hybrid's energy for a metal is a doubtful zero, as the program often warned there of an unstable state, and its search lowered Co and Ni by 0.1 to 0.3 eV an atom. Atoms keep their numbers in the clean stack. The near atoms' places count from the defect's centre, with z across the layers. Each is at its periodic image nearest that, so a bond may cross the cell's edge. An IAO charge is an atom's charge in our DFT code's intrinsic atomic orbitals. A distortion includes any shift of whole layers against each other, which so small a cell can exaggerate.", "the_site_in_the_clean_stack_in_HSE06": {"atoms": [{"atom": "Hf156", "bonds_angstrom": ["O 2.024", "O 2.053", "O 2.057", "O 2.074", "O 2.140", "O 2.185"], "iao_charge": 1.53}]}, "band_edges_eV": {"HSE06": {"amorphous In₂O₃": {"valence": 0.0, "conduction": 2.04}, "amorphous HfO₂": {"valence": -0.29, "conduction": 5.27}}, "HISS": {"amorphous In₂O₃": {"valence": 0.0, "conduction": 2.96}, "amorphous HfO₂": {"valence": -0.31, "conduction": 6.04}}, "TASK": {"amorphous In₂O₃": {"valence": 0.0, "conduction": 2.02}, "amorphous HfO₂": {"valence": -0.29, "conduction": 5.02}}, "r²SCAN": {"amorphous In₂O₃": {"valence": 0.0, "conduction": 1.12}, "amorphous HfO₂": {"valence": -0.29, "conduction": 4.16}}}, "lowest held charges as the Fermi level rises through the gap of amorphous In₂O₃": {"HSE06": ["+1", "−1"], "HISS": ["+1", "−1"], "TASK": ["+1", "−1"], "r²SCAN": ["+1", "−1"]}, "charge_transition_levels": [{"charges": "+1/0", "eV": {"HSE06": 2.07, "HISS": 2.65, "TASK": 0.89, "r²SCAN": 1.0}, "against amorphous In₂O₃": {"over the conduction edge": ["HSE06"], "in the gap": ["HISS", "TASK", "r²SCAN"]}, "in_HSE06": {"both_charges_can_be_the_lowest": false, "mass_weighted_distortion_angstrom_root_u": 15.9, "note": "The two charges differ in their bonds, so the distortion and any relaxation energy include that rebonding, which may have a barrier.", "from the edges of amorphous In₂O₃, eV": {"over_valence": 2.07, "under_conduction": -0.03}, "from the edges of amorphous HfO₂, eV": {"over_valence": 2.36, "under_conduction": 3.2}}}, {"charges": "+1/−1", "eV": {"HSE06": 1.6, "HISS": 2.1, "TASK": 0.62, "r²SCAN": 0.71}, "against amorphous In₂O₃": {"in the gap": ["HSE06", "HISS", "TASK", "r²SCAN"]}, "in_HSE06": {"both_charges_can_be_the_lowest": true, "mass_weighted_distortion_angstrom_root_u": 22.5, "note": "The two charges differ in their bonds, so the distortion and any relaxation energy include that rebonding, which may have a barrier.", "from the edges of amorphous In₂O₃, eV": {"over_valence": 1.6, "under_conduction": 0.44}, "from the edges of amorphous HfO₂, eV": {"over_valence": 1.89, "under_conduction": 3.67}}}, {"charges": "0/−1", "eV": {"HSE06": 1.13, "HISS": 1.55, "TASK": 0.35, "r²SCAN": 0.42}, "against amorphous In₂O₃": {"in the gap": ["HSE06", "HISS", "TASK", "r²SCAN"]}, "in_HSE06": {"both_charges_can_be_the_lowest": false, "mass_weighted_distortion_angstrom_root_u": 17.5, "note": "The two charges differ in their bonds, so the distortion and any relaxation energy include that rebonding, which may have a barrier.", "from the edges of amorphous In₂O₃, eV": {"over_valence": 1.13, "under_conduction": 0.91}, "from the edges of amorphous HfO₂, eV": {"over_valence": 1.42, "under_conduction": 4.14}, "at the fixed atoms of charge 0": {"vertical_level_eV": 2.89, "relaxation_energy_eV": 1.76}, "eV in a cell of twice the area": 1.14}}], "U = E(q+1) + E(q−1) − 2E(q), in eV, by q": {"0": {"HSE06": -0.94, "HISS": -1.1, "TASK": -0.54, "r²SCAN": -0.58}}, "charge_states": [{"charge": "+1", "formation_energy_eV": {"HSE06": 5.72, "HISS": 5.29, "r²SCAN": 6.62}, "in_HSE06": {"net_spin_moment_mu_B": 0, "atoms": [{"atom": "In251", "bonds_angstrom": {"O203": 2.084, "O243": 2.108, "O55": 2.111, "O235": 2.114, "O113": 2.206, "O126": 2.46}, "iao_charge": 1.18}, {"atom": "In1", "bonds_angstrom": {"O90": 2.077, "O57": 2.104, "O115": 2.156, "O70": 2.164, "O91": 2.307}, "iao_charge": 1.22, "iao_charge_in_the_clean_stack": 1.2}, {"atom": "O225", "bonds_angstrom": {"O126": 1.461, "In17": 2.191, "In21": 2.269}, "bond_angles_degrees": [97.5, 113.1, 116.5], "iao_charge": -0.43, "iao_charge_in_the_clean_stack": -0.82}, {"atom": "In2", "bonds_angstrom": {"O54": 2.103, "O67": 2.123, "O223": 2.134, "O73": 2.242, "O216": 2.267, "O122": 2.37}, "iao_charge": 1.26, "iao_charge_in_the_clean_stack": 1.25}, {"atom": "O79", "bonds_angstrom": {"In8": 2.077, "In48": 2.107, "In4": 2.138}, "bond_angles_degrees": [100.7, 104.1, 129.1], "iao_charge": -0.82, "iao_charge_in_the_clean_stack": -0.79}, {"atom": "In8", "bonds_angstrom": {"O79": 2.077, "O112": 2.118, "O57": 2.179, "O64": 2.235, "O115": 2.47}, "iao_charge": 1.24, "iao_charge_in_the_clean_stack": 1.21}, {"atom": "O239", "bonds_angstrom": {"In11": 2.061, "In44": 2.114, "In5": 2.118}, "bond_angles_degrees": [93.8, 120.3, 125.0], "iao_charge": -0.84, "iao_charge_in_the_clean_stack": -0.82}, {"atom": "In13", "bonds_angstrom": {"O56": 2.077, "O60": 2.079, "O84": 2.084, "O185": 2.085, "O174": 2.167}, "iao_charge": 1.18, "iao_charge_in_the_clean_stack": 1.19}], "new_bonds_angstrom": {"In2–O216": 2.27, "In8–O64": 2.24, "In13–O174": 2.17, "In17–O57": 2.28, "In35–O101": 2.44, "In48–O122": 2.33, "O55–In251": 2.11, "O113–In251": 2.21, "O126–O225": 1.46, "O126–In251": 2.46, "O203–In251": 2.08, "O235–In251": 2.11, "O243–In251": 2.11}, "broken_bonds_angstrom": {"In1–O225": 2.75, "In2–O79": 3.18, "In8–O239": 3.12, "In13–O90": 2.8, "In17–O126": 2.79, "In24–O174": 2.79, "In46–O225": 3.85, "O129–Hf147": 3.14}, "largest_move_of_a_host_atom_angstrom": {"within 5 Å": 1.18, "beyond": 0.74}, "included_correction_for_periodic_images_eV": -0.1, "near_atoms_angstrom": {"In251": [-0.04, 0.0, 0.05], "O203": [-1.72, 0.65, -1.02], "O55": [1.11, -1.72, 0.45], "O243": [0.89, 1.7, 0.87], "O113": [1.61, 0.54, -1.31], "O235": [-0.86, -0.53, 1.93], "O126": [-0.67, -1.8, -1.51], "Hf163": [0.06, -2.41, 2.13], "O225": [-0.63, -1.31, -2.88], "Hf142": [2.91, -1.25, -0.64], "Hf139": [2.03, 2.55, -0.7], "O190": [-1.41, 3.15, 0.22], "O245": [3.24, -0.18, 1.23], "Hf149": [-0.25, 2.96, 1.91], "In21": [1.26, -0.13, -3.35], "O89": [2.07, -1.92, -2.36], "Hf147": [-2.97, 2.14, -0.5], "In17": [-2.5, -0.17, -2.83], "O91": [-3.25, -2.05, -2.52], "O185": [-2.32, 3.34, -2.29], "O90": [-1.41, -4.1, -2.65], "O56": [-2.03, -5.13, -0.3], "O57": [-2.6, -1.12, -4.91], "In1": [-2.18, -3.08, -4.29], "O174": [-4.52, 3.66, -0.59], "O60": [-4.22, -4.07, -1.46], "In13": [-3.32, 5.07, -1.71], "In44": [3.46, -1.17, -5.32], "O112": [5.41, -1.27, -4.23], "O70": [-0.99, -3.45, -6.06], "O84": [-4.54, 4.65, -3.35], "In5": [3.07, -4.76, -4.66], "O115": [-4.17, -3.72, -4.83], "In8": [-4.44, -1.56, -5.99], "O239": [3.9, -3.18, -5.8], "O64": [-3.76, 0.37, -6.89], "O79": [-3.67, -2.43, -7.71], "In4": [-2.19, -3.97, -7.9], "In48": [-2.8, -0.76, -8.64], "In11": [3.48, -4.08, -7.61], "O223": [4.08, -3.03, -9.28], "O67": [-4.39, 0.0, -9.75], "O73": [3.71, -0.41, -10.1], "O122": [-3.16, -2.06, -10.53], "In2": [-5.49, -1.75, -10.22], "O54": [-5.34, -3.5, -11.37], "O216": [-5.38, -0.84, -12.3]}}, "higher_forms_without_the_electronic_search": {"HSE06": [{"eV_higher": 0.1, "net_spin_moment_mu_B": 0, "new_bonds_angstrom": {"In2–O216": 2.29, "In8–O64": 2.29, "In13–O174": 2.33, "In17–O57": 2.3, "In35–O101": 2.44, "In38–O126": 2.24, "In38–O225": 2.35, "In48–O122": 2.34, "O55–O126": 1.45, "O55–In251": 2.19, "O113–In251": 2.19, "Hf138–O215": 2.62, "Hf162–O219": 2.48, "O203–In251": 2.06, "O235–In251": 2.09, "O243–In251": 2.06}, "broken_bonds_angstrom": {"In2–O79": 3.09, "In8–O239": 3.09, "In17–O126": 3.33, "In46–O225": 3.55, "O55–Hf142": 2.84, "O129–Hf147": 3.09, "Hf157–O181": 3.15}}], "r²SCAN": [{"eV_higher": 0.27, "net_spin_moment_mu_B": 0, "new_bonds_angstrom": {"In2–O216": 2.32, "In8–O64": 2.32, "In13–O174": 2.28, "In17–O57": 2.3, "In35–O101": 2.43, "In38–O225": 2.33, "In48–O122": 2.39, "O55–O126": 1.48, "O55–In251": 2.19, "O113–In251": 2.18, "Hf138–O215": 2.62, "Hf144–O180": 2.44, "Hf144–O235": 2.25, "O203–In251": 2.06, "O235–In251": 2.18, "O243–In251": 2.05}, "broken_bonds_angstrom": {"In2–O79": 2.99, "In8–O239": 3.08, "In17–O126": 3.36, "In46–O225": 3.59, "O55–Hf142": 2.88, "O129–Hf147": 3.18, "Hf144–O188": 3.39}}]}}, {"charge": "0", "formation_energy_eV": {"HSE06": 7.79, "HISS": 7.94, "r²SCAN": 7.62}, "in_HSE06": {"net_spin_moment_mu_B": 1, "atoms": [{"atom": "In251", "bonds_angstrom": {"O203": 2.053, "O243": 2.098, "O55": 2.137, "O113": 2.202, "O235": 2.205, "O126": 2.325}, "iao_charge": 1.17}, {"atom": "O55", "bonds_angstrom": {"In251": 2.137, "Hf163": 2.174, "Hf142": 2.421}, "bond_angles_degrees": [95.6, 100.3, 155.8], "iao_charge": -0.57, "iao_charge_in_the_clean_stack": -0.77}, {"atom": "O126", "bonds_angstrom": {"Hf146": 2.007, "In38": 2.242, "In251": 2.325}, "bond_angles_degrees": [99.3, 126.9, 132.7], "iao_charge": -0.68, "iao_charge_in_the_clean_stack": -0.77}, {"atom": "In2", "bonds_angstrom": {"O54": 2.101, "O67": 2.116, "O223": 2.135, "O73": 2.238, "O216": 2.31, "O122": 2.363}, "iao_charge": 1.26, "iao_charge_in_the_clean_stack": 1.25}, {"atom": "O79", "bonds_angstrom": {"In8": 2.082, "In48": 2.111, "In4": 2.145}, "bond_angles_degrees": [99.7, 104.5, 126.3], "iao_charge": -0.82, "iao_charge_in_the_clean_stack": -0.79}, {"atom": "In8", "bonds_angstrom": {"O79": 2.082, "O57": 2.097, "O112": 2.133, "O64": 2.327, "O96": 2.393, "O115": 2.488}, "iao_charge": 1.24, "iao_charge_in_the_clean_stack": 1.21}, {"atom": "O239", "bonds_angstrom": {"In11": 2.047, "In44": 2.128, "In5": 2.138}, "bond_angles_degrees": [95.0, 119.2, 124.2], "iao_charge": -0.84, "iao_charge_in_the_clean_stack": -0.82}, {"atom": "In17", "bonds_angstrom": {"O91": 2.073, "O203": 2.113, "O225": 2.15, "O120": 2.192, "O102": 2.244, "O57": 2.315}, "iao_charge": 1.21, "iao_charge_in_the_clean_stack": 1.19}], "new_bonds_angstrom": {"In2–O216": 2.31, "In8–O64": 2.33, "In13–O174": 2.28, "In17–O57": 2.31, "In38–O126": 2.24, "In38–O225": 2.37, "In48–O122": 2.37, "O55–In251": 2.14, "O113–In251": 2.2, "O126–In251": 2.33, "Hf144–O180": 2.36, "Hf144–O235": 2.24, "O203–In251": 2.05, "O235–In251": 2.21, "O243–In251": 2.1}, "broken_bonds_angstrom": {"In2–O79": 3.05, "In8–O239": 3.1, "In17–O126": 3.13, "In24–O174": 2.7, "In46–O225": 3.48, "O129–Hf147": 3.21, "Hf144–O188": 3.42}, "largest_move_of_a_host_atom_angstrom": {"within 5 Å": 0.91, "beyond": 0.62}, "hirshfeld_spins": {"O55": 0.61, "O126": 0.31}, "hyperfine_couplings_MHz": [{"atom": "O55", "isotope": "O-17", "isotropic": -67.7, "principal_values": [-277.7, 36.4, 38.3]}, {"atom": "O126", "isotope": "O-17", "isotropic": -88.8, "principal_values": [-195.4, -36.2, -34.8]}, {"atom": "In251", "isotope": "In-115", "isotropic": -137.7, "principal_values": [-144.3, -135.7, -133.0]}, {"atom": "Hf146", "isotope": "Hf-177", "isotropic": 17.8, "principal_values": [14.9, 15.1, 23.5]}], "localised_orbitals": [{"eV": 2.75, "spin": "down", "filling": 0.0, "share_on_the_near_atoms": 0.81, "largest_shares": {"O55": 0.51, "O126": 0.25}}], "included_correction_for_periodic_images_eV": -0.01, "near_atoms_angstrom": {"In251": [0.0, 0.0, 0.0], "O203": [-1.62, 0.66, -1.08], "O243": [0.87, 1.69, 0.89], "O55": [1.09, -1.78, 0.48], "O113": [1.69, 0.54, -1.31], "O235": [-1.18, -0.53, 1.78], "O126": [-0.58, -2.06, -0.91], "Hf163": [-0.04, -2.47, 2.2], "Hf139": [2.1, 2.53, -0.68], "Hf142": [3.07, -1.19, -0.77], "O245": [3.24, -0.24, 1.1], "O190": [-1.4, 3.16, 0.22], "Hf149": [-0.28, 2.97, 1.91], "In17": [-2.22, -0.25, -2.89], "Hf147": [-2.92, 2.13, -0.57], "In21": [1.27, -0.18, -3.47], "O89": [2.12, -1.89, -2.38], "O225": [-0.48, -1.38, -3.48], "Hf146": [-2.29, -3.11, -0.91], "In38": [0.56, -3.23, -2.44], "O91": [-3.09, -2.11, -2.6], "O102": [-3.88, 1.12, -2.26], "O120": [-1.87, 1.5, -4.15], "O57": [-2.7, -1.07, -5.0], "In44": [3.59, -1.19, -5.3], "O112": [5.49, -1.31, -4.25], "In5": [3.06, -4.76, -4.59], "O115": [-4.07, -3.74, -4.88], "In8": [-4.43, -1.58, -6.06], "O239": [3.97, -3.23, -5.78], "O64": [-3.69, 0.41, -7.01], "O96": [4.68, -0.36, -6.89], "O79": [-3.67, -2.43, -7.8], "In4": [-2.17, -3.97, -7.91], "In48": [-2.75, -0.74, -8.66], "In11": [3.5, -4.1, -7.57], "O223": [4.11, -3.05, -9.26], "O67": [-4.35, -0.01, -9.8], "O73": [3.76, -0.43, -10.1], "O122": [-3.14, -2.07, -10.58], "In2": [-5.45, -1.78, -10.19], "O54": [-5.33, -3.51, -11.36], "O216": [-5.36, -0.87, -12.31]}}, "change of HSE06's formation energy in a cell of twice the area, eV": -0.2, "higher_forms_without_the_electronic_search": {"HSE06": [{"eV_higher": 0.29, "net_spin_moment_mu_B": 1, "new_bonds_angstrom": {"O55–In251": 2.14, "O113–In251": 2.22, "O126–In251": 2.29, "O203–In251": 2.09, "O235–In251": 2.12, "O243–In251": 2.14}}], "r²SCAN": [{"eV_higher": 0.13, "net_spin_moment_mu_B": 1, "new_bonds_angstrom": {"O55–In251": 2.14, "O113–In251": 2.21, "O126–In251": 2.28, "O203–In251": 2.09, "O235–In251": 2.13, "O243–In251": 2.15}}, {"eV_higher": 0.56, "net_spin_moment_mu_B": 1, "new_bonds_angstrom": {"In13–O174": 2.44, "O55–In251": 2.15, "O113–In251": 2.12, "O126–In251": 2.2, "Hf139–O250": 2.63, "O203–In251": 2.06, "O235–In251": 2.1}}]}}, {"charge": "−1", "formation_energy_eV": {"HSE06": 8.92, "HISS": 9.49, "r²SCAN": 8.03}, "in_HSE06": {"net_spin_moment_mu_B": 0, "atoms": [{"atom": "In251", "bonds_angstrom": {"O203": 2.077, "O55": 2.106, "O243": 2.129, "O126": 2.191, "O235": 2.205, "O113": 2.226}, "iao_charge": 1.16}, {"atom": "In13", "bonds_angstrom": {"O60": 2.041, "O185": 2.055, "O84": 2.107, "O174": 2.148, "O56": 2.154}, "iao_charge": 1.18, "iao_charge_in_the_clean_stack": 1.19}, {"atom": "O90", "bonds_angstrom": {"In38": 2.095, "In1": 2.144, "Hf146": 2.177}, "bond_angles_degrees": [104.1, 105.2, 108.9], "iao_charge": -0.83, "iao_charge_in_the_clean_stack": -0.81}, {"atom": "In24", "bonds_angstrom": {"O107": 2.045, "O202": 2.073, "O84": 2.143, "O68": 2.175, "O61": 2.424}, "iao_charge": 1.21, "iao_charge_in_the_clean_stack": 1.22}, {"atom": "O174", "bonds_angstrom": {"Hf166": 2.09, "In13": 2.148, "Hf147": 2.15}, "bond_angles_degrees": [95.2, 110.6, 125.4], "iao_charge": -0.82, "iao_charge_in_the_clean_stack": -0.8}, {"atom": "O129", "bonds_angstrom": {"Hf169": 2.028, "Hf131": 2.056, "Hf166": 2.153}, "bond_angles_degrees": [102.9, 108.6, 124.9], "iao_charge": -0.75, "iao_charge_in_the_clean_stack": -0.78}, {"atom": "Hf147", "bonds_angstrom": {"O203": 1.981, "O190": 2.008, "O201": 2.134, "O174": 2.15, "O102": 2.215, "O185": 2.259}, "iao_charge": 1.62, "iao_charge_in_the_clean_stack": 1.64}, {"atom": "Hf144", "bonds_angstrom": {"O106": 1.992, "O208": 2.017, "O201": 2.079, "O206": 2.178, "O235": 2.198, "O180": 2.293}, "iao_charge": 1.58, "iao_charge_in_the_clean_stack": 1.58}], "new_bonds_angstrom": {"In13–O174": 2.15, "O55–In251": 2.11, "O113–In251": 2.23, "O126–In251": 2.19, "Hf144–O180": 2.29, "Hf144–O235": 2.2, "O203–In251": 2.08, "O235–In251": 2.2, "O243–In251": 2.13}, "broken_bonds_angstrom": {"In13–O90": 3.03, "In24–O174": 2.91, "O129–Hf147": 3.2, "Hf144–O188": 3.5}, "largest_move_of_a_host_atom_angstrom": {"within 5 Å": 0.95, "beyond": 0.73}, "included_correction_for_periodic_images_eV": 0.06, "near_atoms_angstrom": {"In251": [-0.05, -0.03, -0.03], "O243": [0.81, 1.69, 0.89], "O55": [1.08, -1.72, 0.49], "O203": [-1.47, 1.03, -1.12], "O113": [1.68, 0.55, -1.3], "O235": [-1.21, -0.47, 1.8], "O126": [-1.06, -1.54, -1.25], "Hf142": [2.89, -1.16, -0.7], "Hf163": [0.08, -2.38, 2.14], "Hf139": [2.05, 2.52, -0.65], "In17": [-2.22, -0.18, -2.62], "O245": [3.26, -0.26, 1.14], "O89": [1.81, -1.85, -2.35], "Hf149": [-0.24, 3.01, 1.94], "O190": [-1.44, 3.28, 0.32], "O180": [-1.93, -2.88, 1.15], "Hf147": [-2.94, 2.2, -0.47], "In21": [1.16, -0.19, -3.54], "Hf144": [-3.29, -1.06, 1.45], "Hf146": [-2.34, -3.0, -1.07], "O201": [-3.95, 0.8, 0.79], "O106": [-3.87, -1.92, -0.26], "In38": [0.67, -3.49, -2.54], "O102": [-3.95, 1.12, -2.11], "O185": [-2.3, 3.45, -2.24], "O208": [-3.04, -1.11, 3.45], "O90": [-1.37, -3.91, -2.78], "O107": [3.32, 3.08, -2.27], "O56": [-1.94, -4.99, -0.31], "In1": [-2.11, -2.8, -4.46], "Hf131": [-2.47, -4.8, 1.98], "O129": [-3.35, 4.35, 1.87], "O174": [-4.49, 3.68, -0.52], "Hf169": [-3.57, 3.08, 3.44], "O206": [-5.26, -1.94, 1.79], "O60": [-4.26, -4.06, -1.53], "In13": [-3.36, 5.11, -1.65], "O202": [4.13, -4.35, -3.08], "O68": [4.4, -5.28, -0.36], "In24": [4.48, 4.76, -2.31], "Hf166": [-5.36, 4.58, 1.15], "O84": [-4.61, 4.59, -3.27], "O61": [4.13, 4.39, -4.68]}}, "change of HSE06's formation energy in a cell of twice the area, eV": -0.19, "higher_forms_without_the_electronic_search": {"HSE06": [{"eV_higher": 0.07, "net_spin_moment_mu_B": 0, "new_bonds_angstrom": {"O55–In251": 2.14, "O113–In251": 2.21, "O126–In251": 2.35, "O203–In251": 2.08, "O235–In251": 2.13, "O243–In251": 2.16}}], "r²SCAN": [{"eV_higher": 0.06, "net_spin_moment_mu_B": 0, "new_bonds_angstrom": {"In13–O174": 2.26, "O55–In251": 2.09, "O113–In251": 2.2, "O126–In251": 2.33, "Hf144–O180": 2.36, "Hf144–O235": 2.19, "O203–In251": 2.06, "O235–In251": 2.21, "O243–In251": 2.14}, "broken_bonds_angstrom": {"In13–O90": 2.64, "In24–O174": 2.74, "O129–Hf147": 3.11, "Hf144–O188": 3.43}}, {"eV_higher": 0.27, "net_spin_moment_mu_B": 0, "new_bonds_angstrom": {"In2–O216": 2.39, "In8–O64": 2.45, "In13–O174": 2.37, "In17–O57": 2.46, "In38–O225": 2.39, "In48–O122": 2.43, "O55–In251": 2.09, "O113–In251": 2.22, "O126–In251": 2.3, "Hf144–O180": 2.33, "Hf144–O235": 2.2, "O203–In251": 2.07, "O235–In251": 2.21, "O243–In251": 2.16}, "broken_bonds_angstrom": {"In2–O79": 2.83, "In8–O239": 3.05, "In46–O225": 3.29, "O129–Hf147": 3.18, "Hf144–O188": 3.37}}]}}], "to_add_to_HSE06's_formation_energies_eV": {"with In from amorphous In₂O₃ that is in equilibrium with the element O": 3.71, "with Hf from amorphous HfO₂ that is in equilibrium with the element O": -10.39}, "agreement_of_the_functionals": {"formation_energies_of_one_sign": "3 of 3"}, "run_times": ["r²SCAN relaxation in our DFT code, 15 runs (250 atoms): 114 to 1,113 s each on 16 vCPUs (AMD EPYC, Intel Xeon).", "search of the defect's forms with the learned potential PET-MAD, 2 runs (250 atoms): 172 to 264 s each on 16 vCPUs (AMD EPYC, Intel Xeon).", "r²SCAN single point with a search for lower states in our DFT code, 5 runs (250 atoms): 163 to 599 s each on 32 vCPUs (AMD EPYC, Intel Xeon).", "r²SCAN rough single points on the proposed forms in our DFT code, 4 runs (250 atoms): 119 to 318 s each on 16 vCPUs (AMD EPYC, Intel Xeon).", "relaxations with a learned potential, and not DFT, 5 runs (250 atoms): 7 to 18 s each on one shared H100.", "HSE06 relaxation in our DFT code (250 atoms): 29 s on one H200.", "HSE06 single point with a search for lower states in our DFT code (250 atoms): 55 s on one H200.", "HSE06 relaxation in our DFT code, 6 runs (250 atoms): 342 to 1,888 s each on 32 vCPUs (AMD EPYC, AMD EPYC 9755, Intel Xeon).", "HSE06 single point with a search for lower states in our DFT code, 3 runs (250 atoms): 1,287 to 1,707 s each on 32 vCPUs (AMD EPYC).", "HISS single point with a search for lower states in our DFT code, 3 runs (250 atoms): 83 to 111 s each on one H100.", "HISS single point with a search for lower states in our DFT code (250 atoms): 83 s on one H200.", "TASK single point with a search for lower states in our DFT code, 3 runs (250 atoms): 18 s each on one H100.", "TASK single point with a search for lower states in our DFT code (250 atoms): 154 s on 32 vCPUs (AMD EPYC).", "HSE06 single point with a search for lower states in our DFT code (250 atoms): 181 s on one H100.", "r²SCAN relaxation in our DFT code (250 atoms): 22 s on one H100.", "HSE06 relaxation in our DFT code (500 atoms): 877 s on 60 vCPUs (Intel Xeon).", "HSE06 relaxation in our DFT code, 3 runs (500 atoms): 74 to 154 s each on one H100."]}